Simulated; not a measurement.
{"formula": "Zr3N", "space_group": "Cmme", "property": "optical response and colour of a metal", "method": {"name": "r²SCAN", "program": "dft", "known_error": "In our tests on 21 metals, its reflectance near 633 nm missed the measured one by 4 percentage points in the median, but by 19 to 28 in copper, TiN and AuAl₂, and in an earlier test by 38 in VN."}, "notes": ["The spectrum is that of independent particles, without local fields or spin–orbit coupling. The free electrons' damping isn't calculated, but taken as 0.1 eV. The transitions between bands are smeared by 0.1 eV, and their lifetimes, which would smooth peaks and dips, are left out.", "A reflectance is a flat surface's at normal incidence, and the colour is that of its mirror reflection in daylight. They and ε are means over polarisations. The film is free-standing and has that mean ε, and the sunlight is AM1.5G. The sphere is far smaller than the wavelength, and a value for a range is a mean over photon energy.", "The lowest plasmon is taken as the first energy at which ε₁ rises through zero with an ε₂ under 2, or under 5 if that zero is sharp. The strongest peak of energy loss can lie far higher. Over 8 eV ε₁ often grazes zero, so the plasmon can be many eV wide, and another zero could have counted. Its energy hasn't been tested against measurement."], "structure": {"cell": {"a": 4.568, "b": 13.799, "c": 9.167}, "sites": [["Zr", "4g", 0, 0.25, 0.1162], ["Zr", "4g", 0, 0.25, 0.6334], ["Zr", "8m", 0, 0.0801, 0.38], ["Zr", "8m", 0, 0.0871, 0.8775], ["N", "8m", 0, 0.0823, 0.6248]], "relaxed_in": "r²SCAN", "starting_structure": "a calculated one from the Alexandria database"}, "values": {"unscreened_plasma_energy_of_free_electrons_eV": 2.35, "least_unscreened_plasma_energy_over_polarisations_eV": 2.18, "polarisation_of_plasmon_and_onset": "along a", "lowest_plasmon_eV": 16.75, "interband_onset_eV": null, "reflectance_percent": {"450 nm": 54, "550 nm": 55, "633 nm": 58, "650 nm": 59}, "permittivity_at_633_nm": {"ε1": -3.7, "ε2": 21}, "interband_ε2": {"0.5 eV": 72, "0.75 eV": 50, "1 eV": 41, "1.25 eV": 31, "1.5 eV": 29, "2 eV": 21, "3 eV": 11, "5 eV": 8.1}, "plasmonic_quality_−ε1/ε2_at_633_nm": 0.17, "colour_CIELAB": {"L*": 80, "a*": 0, "b*": 2, "C*": 2}, "sunlight_absorbed_by_an_opaque_piece_percent": 41, "daylight_through_a_10_nm_film_percent": 23, "width_of_hyperbolic_range_eV": 0.0, "absorption_of_a_small_sphere_in_water_um2_per_um3": {"400 to 700 nm": 17, "700 to 1350 nm": 4.7}, "mean_interband_ε2_from_800_to_2500_nm": 42}, "ground_state": {"method": "r²SCAN", "program": "dft", "energy_above_hull_meV_per_atom": 62, "magnetic_order": "none"}, "notes_on_the_results": {"notes": ["The free electrons' plasma energy is 2.35 eV (2.6 along a, 2.2 along b and 2.2 along c). The plasmon is given for light polarised along a, where the crystal conducts best. That polarisation's ε₁ first rises through zero at 1.37 eV, but with an ε₂ of 28 that is too damped to count as a plasmon. The lowest zero that is sharp, or has little loss, is the plasmon at 16.75 eV.", "For light polarised along a, the ε₂ of the transitions between bands is already over 1 at 0.3 eV, the lowest energy that is looked at, so no onset is given. A clear window, in which it stays under 1 just above the plasmon, is looked for only where the plasmon lies under 5 eV.", "At 633 nm, depending on the polarisation, it reflects 57% along a, 59% along b and 59% along c, a contrast of 3 points by the unrounded values.", "The absorption of a small sphere of it in water has no strong, clear peak between 0.5 and 5 eV, but rises to 57 μm² per μm³ by 5 eV. The sphere's plasmon needs ε₁ near −3.5 and a small ε₂.", "From 1.20 eV to 1.59 eV, ε₁ is negative for one polarisation and positive for another, and that is the widest of several such stretches. But to count as hyperbolic it has to be larger in size than ε₂ in both, and no such range is 0.05 eV wide. Within that stretch it comes nearest at 1.40 eV, where ε is 0.42 + 28i along a, −2.3 + 28i along b and 2.3 + 30i along c."]}, "run_times": {"this_property": ["r²SCAN single point with independent-particle optics (16 atoms, 240 k-points, 120-point k-mesh for the optics, 229 bands, k·p interpolation between the k-points): 84 s on 16 vCPUs (AMD EPYC)."]}}